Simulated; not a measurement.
{"formula": "VCr2Ga", "space_group": "P4_2/mmc", "property": "magnetic ground state among collinear orders", "method": {"name": "r²SCAN", "program": "dft", "known_error": "On metals of V to Ni other than oxides and halides in our tests, it told rightly whether a magnet has a net moment or is an antiferromagnet in 82 of 96, made strong magnets' net moments 14% too large on average, and gave moments to 13 of 22 that have no magnetic order. Its competing phases and elements may have used any of our builds. Put on one zero, their energies agreed within 0.13 meV per atom in nine of ten, but about one magnetic run in fifty ended in another state."}, "notes": ["The moments are spins alone, and a site's is that within a sphere whose radius is about 0.4 of its atom's shortest bond.", "r²SCAN puts the magnetic metals Cr, Fe and Co too low in energy beside many of their compounds, so one that has been made can seem unstable, most of all where that element is among its competing phases.", "Plain r²SCAN's moments in the antiferromagnetic metals that we tested were about right where the measured ones are large, but 1 to 2 μB too high where those are about 2 μB or less. Plain r²SCAN also gives moments, small or large, to many metals that have no magnetic order.", "r²SCAN's large moments on Cr made several metals' volumes over 5% too large in our tests."], "caution": "Some of these results are doubtful; see the notes after them.", "values": {"magnetic_order": "antiferromagnetic", "kind_of_order_is_decided_in_this_method": true, "net_moment_μB_per_formula_unit": 0.0, "site_moments_μB": {"V": [1.51, -1.51], "Cr": [2.83, -2.83]}, "list_of_orders": [{"order": "an order that has the ground state's share of opposed spins among its nearest pairs (spins opposed in all of the V–V pairs at 2.39 Å and all of the Cr–Cr pairs at 2.43 Å)", "energy_meV_per_magnetic_atom": -293}, {"order": "spins opposed in half of the V–V pairs at 2.39 Å and all of the Cr–Cr pairs at 2.43 Å (0.7 μB on V)", "energy_meV_per_magnetic_atom": -234}, {"order": "spins opposed in all of the V–V pairs at 2.39 Å and half of the Cr–Cr pairs at 2.43 Å", "energy_meV_per_magnetic_atom": -187}, {"order": "no moments", "energy_meV_per_magnetic_atom": 0}]}, "structure": {"cell": {"a": 4.857, "c": 4.779}, "sites": [["V", "2e", 0, 0, 0.25], ["Cr", "4k", 0.2502, 0.5, 0.5], ["Ga", "2c", 0, 0.5, 0]], "relaxed_in": "r²SCAN", "starting_structure": "a calculated one from the Open Quantum Materials Database"}, "ground_state": {"method": "r²SCAN", "program": "dft", "energy_above_hull_meV_per_atom": 61}, "notes_on_the_results": {"notes": ["By their coarse meshes of k-points, the list's energies can be several meV off.", "Another structure of this formula, one built by analogy with a form of Mn₂VGa, in space group Fm-3m, lies 44 meV per atom below the crystal.", "Spins are opposed in all of the V–V pairs at 2.39 Å and in all of the Cr–Cr pairs at 2.43 Å. The spins form alternating (111) layers, 1.4 Å apart.", "This is the lowest state found from 34 collinear starts and from another calculation's result. The list's distances and energies, per V or Cr atom, are from rougher runs with fewer k-points, on one structure close to the final one. With the two compared states relaxed and with the full k-points, this state lies 116 meV per V or Cr atom below the state without moments. The list leaves out further states.", "In its magnetic order, a distortion strains the crystal by up to 0.9% and shifts atoms by up to 0.05 Å, which is averaged out in the structure that is given.", "The search for the ground state also went on from the structure and moments of another calculation of this crystal, which had ended lower than its usual starts, and whose times aren't counted here."]}}